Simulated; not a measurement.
{"material": "amorphous Si₅₃B₃₆Zr₁₁ oxide", "family": "silicate glasses and oxynitrides", "design": {"base": "Si", "second": "Zr", "second_percent": 11, "third": "B", "third_percent": 36, "fourth": null, "fourth_percent": 0, "nitrogen": 0}, "nominal_atomic_percent": {"B": 12.77, "O": 64.54, "Si": 18.79, "Zr": 3.9}, "method": "One cell of this glass, which learned potentials quenched from the melt and DFT then relaxed. One cell's values scatter about the glass's. Springs kept the hot anions from pairing. So fast a quench leaves more disorder than a real glass has, and the composition may really crystallise or unmix. VASP then calculated the cells in r²SCAN+rVV10 at one k-point, without spin. A cell counts as relaxed if no force is over 0.15 eV/Å. A learned potential proposes how the ions follow a strain or a field, and directions in which it slides are pinned. That can leave one cell's modulus a fifth too high. The moduli are Voigt's averages, an upper bound. Neighbours are counted within 1.32 times the cation's usual distance to its three nearest anions, and their means are over the cations. The mean bond length averages each kind of bond's median. The formation energy is from the elements' crystals and molecules, whose runs had their own cutoff and k-meshes, with no correction. The electrons' responses are plain r²SCAN's. The spectrum is of independent electrons on a finer mesh, with the empty bands raised by HSE06's shift. Tauc's line is fitted where α is 30,000 to 100,000 per cm, and no gap is given where it ends well below the cells' lowest transitions. The index is at 633 nm, from ε∞ in a finite field, with that spectrum's dispersion.", "check_against_measurements": {"summary": "Against measurements on dense films and bulk glasses of oxides and oxynitrides, this method's mean error, and its root-mean-square error in a change, were: density 1% low and 5% (45 cases); Young's modulus 18% low and 21% (29 cases); index 1% high and 3% (34 cases); dielectric constant κ 3% low and 37% (76 cases); Tauc gap 13% low and 23% (31 cases, and 1 with no value). Over amorphous materials of all sorts, they were 1% high and 2% for 50 bond lengths, and 1% high and 13% for 53 coordination numbers. No formation energy or thermal conductivity was compared.", "properties": {"density": {"bar": "met", "least_change_taken_as_resolved": "12%"}, "Young's modulus": {"bar": "missed, with an error in a change of 21% (23% among films), against a bar of 11% and 64% for predicting no change", "least_change_taken_as_resolved": "26%"}, "refractive index": {"bar": "missed, with an error in a change of 4.1% among films, against a bar of 3.5% and 19% for predicting no change", "least_change_taken_as_resolved": "7%"}, "dielectric constant κ": {"bar": "missed, with an error in a change of 37% (45% among films), against a bar of 15% and 90% for predicting no change", "least_change_taken_as_resolved": "57%"}, "Tauc gap": {"bar": "missed, with an error in a change of 23%, against a bar of 9% and 39% for predicting no change", "least_change_taken_as_resolved": "26%"}, "mean bond length": {"bar": "missed, with an error in a change of 2.7% among films, against a bar of 2% and 22% for predicting no change", "least_change_taken_as_resolved": "4%"}, "mean coordination number": {"bar": "missed, with an error in a change of 13% (15% among films), against a bar of 10% and 69% for predicting no change", "least_change_taken_as_resolved": "17%"}}}, "atoms_in_the_cell": {"B": 12, "O": 62, "Si": 18, "Zr": 4}, "density_g_per_cm3": 2.739, "youngs_modulus_gpa": 61.198, "mean_coordination": 3.765, "mean_bond_length_angstrom": 1.615, "formation_energy_ev_per_atom": -2.876, "static_dielectric_constant": 5.391, "refractive_index": 1.602, "tauc_gap_ev": 6.041, "bulk_modulus_gpa": 37.444, "shear_modulus_gpa": 24.926, "electronic_dielectric_constant": 2.529, "hse06_gap_between_levels_at_gamma_ev": 6.419, "failures": [], "structure_from_the_learned_potential": {"cubic_cell_side_angstrom": 10.706, "positions_angstrom": {"B": [[4.206, 0.244, 3.68], [1.479, 10.476, 8.763], [6.159, 5.163, 0.09], [1.31, 9.456, 1.805], [2.072, 0.266, 6.249], [6.875, 0.678, 9.344], [8.423, 0.103, 2.84], [9.768, 0.774, 1.694], [7.362, 3.195, 9.916], [2.668, 7.059, 6.64], [1.7, 10.53, 3.907], [5.631, 6.269, 2.491]], "O": [[7.495, 10.522, 8.475], [4.435, 8.679, 9.775], [7.196, 8.703, 5.773], [2.242, 5.572, 3.81], [5.094, 3.421, 5.16], [2.081, 10.306, 1.064], [2.616, 2.16, 0.769], [7.447, 3.184, 6.527], [0.053, 1.195, 0.939], [10.191, 5.354, 3.733], [5.891, 0.25, 10.171], [6.931, 8.638, 0.102], [6.008, 7.616, 2.548], [8.435, 0.298, 5.972], [5.392, 7.474, 7.675], [5.928, 0.375, 5.757], [1.617, 10.516, 7.424], [0.907, 9.785, 3.077], [8.957, 10.288, 1.623], [7.309, 1.965, 9.354], [5.812, 5.549, 1.354], [10.462, 4.346, 7.544], [4.094, 3.486, 2.59], [6.361, 3.8, 10.6], [1.637, 6.777, 10.038], [1.496, 3.143, 2.845], [9.17, 1.299, 2.869], [9.856, 7.986, 10.112], [8.572, 3.827, 9.709], [4.595, 10.095, 7.717], [1.599, 0.912, 9.498], [6.728, 3.069, 3.166], [9.273, 7.136, 5.456], [1.251, 0.03, 5.174], [3.442, 7.114, 5.505], [5.002, 1.297, 3.537], [8.492, 5.954, 0.594], [2.066, 4.497, 8.863], [3.301, 0.839, 6.055], [9.859, 3.059, 5.008], [2.568, 4.725, 0.811], [5.145, 2.142, 7.43], [7.741, 6.66, 7.531], [2.917, 7.976, 7.626], [7.756, 5.53, 3.867], [1.25, 9.283, 9.362], [1.643, 6.16, 6.813], [9.786, 1.078, 7.892], [5.682, 4.835, 7.391], [0.114, 4.752, 10.617], [9.14, 3.651, 1.586], [1.824, 3.669, 6.206], [9.227, 8.969, 7.4], [4.798, 9.715, 3.937], [2.87, 0.337, 3.458], [4.809, 9.617, 1.398], [7.51, 10.302, 3.644], [3.412, 7.81, 2.923], [9.028, 7.669, 2.85], [4.875, 5.819, 3.549], [6.17, 5.992, 9.7], [0.815, 8.349, 1.221]], "Si": [[1.622, 5.178, 10.279], [4.774, 8.68, 2.696], [1.356, 4.652, 7.406], [7.186, 10.238, 5.255], [3.472, 6.544, 3.977], [1.612, 0.986, 0.402], [4.739, 0.696, 6.789], [6.271, 6.193, 8.085], [8.823, 10.548, 7.511], [9.05, 6.521, 3.963], [2.702, 3.416, 1.789], [5.834, 3.409, 6.61], [0.736, 8.089, 10.296], [5.549, 9.441, 10.68], [8.357, 7.841, 6.58], [4.323, 8.561, 8.17], [5.202, 2.895, 3.609], [9.279, 4.588, 0.288]], "Zr": [[9.344, 2.83, 6.932], [8.544, 3.716, 3.451], [8.569, 7.903, 0.909], [1.004, 4.182, 4.422]]}}, "structure_relaxed_by_dft": {"cubic_cell_side_angstrom": 10.65, "positions_angstrom": {"B": [[4.15, 0.205, 3.697], [1.446, 10.438, 8.67], [6.129, 5.135, 0.126], [1.179, 9.392, 1.745], [2.035, 0.294, 6.16], [6.874, 0.68, 9.276], [8.37, 0.109, 2.808], [9.733, 0.778, 1.674], [7.34, 3.193, 9.843], [2.631, 7.063, 6.614], [1.62, 10.477, 3.84], [5.638, 6.228, 2.531]], "O": [[7.483, 10.451, 8.413], [4.411, 8.66, 9.772], [7.179, 8.645, 5.735], [2.22, 5.545, 3.796], [5.056, 3.427, 5.143], [2.042, 10.162, 1.012], [2.665, 2.092, 0.791], [7.391, 3.183, 6.506], [0.082, 1.178, 0.915], [10.138, 5.295, 3.671], [5.901, 0.27, 10.125], [6.932, 8.598, 0.123], [6.004, 7.579, 2.569], [8.42, 0.298, 5.923], [5.364, 7.467, 7.66], [5.919, 0.391, 5.761], [1.591, 10.488, 7.335], [0.789, 9.754, 3.012], [8.876, 10.269, 1.559], [7.311, 1.97, 9.253], [5.793, 5.498, 1.395], [10.423, 4.341, 7.533], [4.11, 3.483, 2.581], [6.341, 3.772, 10.55], [1.682, 6.78, 10.039], [1.509, 3.083, 2.841], [9.163, 1.279, 2.878], [9.747, 7.775, 9.882], [8.542, 3.849, 9.627], [4.543, 10.076, 7.709], [1.648, 0.908, 9.426], [6.717, 2.972, 3.171], [9.232, 7.03, 5.432], [1.178, 0.103, 5.098], [3.385, 7.147, 5.471], [4.911, 1.282, 3.571], [8.464, 5.911, 0.67], [2.106, 4.5, 8.829], [3.287, 0.815, 5.957], [9.812, 3.047, 5.023], [2.585, 4.684, 0.825], [5.072, 2.157, 7.411], [7.706, 6.62, 7.517], [2.884, 7.956, 7.623], [7.699, 5.473, 3.805], [1.131, 9.257, 9.253], [1.621, 6.145, 6.782], [9.778, 1.061, 7.862], [5.619, 4.835, 7.38], [0.143, 4.746, 10.574], [9.103, 3.555, 1.543], [1.852, 3.64, 6.196], [9.232, 8.906, 7.331], [4.772, 9.634, 3.981], [2.826, 0.227, 3.392], [4.836, 9.615, 1.44], [7.447, 10.265, 3.607], [3.387, 7.771, 2.87], [8.986, 7.656, 2.852], [4.858, 5.809, 3.591], [6.137, 5.98, 9.69], [0.54, 8.366, 1.123]], "Si": [[1.654, 5.171, 10.245], [4.767, 8.635, 2.705], [1.37, 4.638, 7.383], [7.152, 10.183, 5.223], [3.44, 6.532, 3.96], [1.642, 0.946, 0.389], [4.7, 0.71, 6.758], [6.233, 6.18, 8.077], [8.818, 10.478, 7.454], [8.996, 6.465, 3.92], [2.721, 3.371, 1.79], [5.782, 3.416, 6.598], [0.655, 8.02, 10.135], [5.553, 9.413, 0.006], [8.335, 7.774, 6.546], [4.29, 8.543, 8.165], [5.183, 2.864, 3.613], [9.251, 4.562, 0.294]], "Zr": [[9.284, 2.83, 6.953], [8.522, 3.653, 3.426], [8.606, 7.876, 0.883], [1.008, 4.135, 4.412]]}}, "run_times": ["melt and quench on the learned potential PET-MAD-S 1.6 (with VASP's single points, to correct its pressure), 6 runs (96 to 101 atoms): 3,703 to 5,722 s each on 4 vCPUs (AMD EPYC, Intel Xeon).", "r²SCAN+rVV10 relaxation in VASP, 6 runs (96 to 101 atoms): 261 to 1,079 s each on 16 vCPUs (AMD EPYC, Intel Xeon).", "r²SCAN response to a field in VASP, 4 runs (96 to 101 atoms): 619 to 2,429 s each on 16 vCPUs (AMD EPYC, Intel Xeon).", "r²SCAN+rVV10 force constants in VASP, 4 runs (96 to 101 atoms): 506 to 676 s each on 16 vCPUs (AMD EPYC).", "r²SCAN+rVV10 elastic constants in VASP, 6 runs (96 to 101 atoms): 584 to 1,042 s each on 16 vCPUs (AMD EPYC, Intel Xeon).", "HSE06 levels in VASP, 4 runs (96 to 101 atoms): 96 to 168 s each on 16 vCPUs (AMD EPYC, Intel Xeon).", "r²SCAN optical spectrum in VASP, 4 runs (96 to 101 atoms): 348 to 851 s each on 16 vCPUs (AMD EPYC).", "r²SCAN response to a field in VASP (again, by damped steps, as the Born charges had missed their sum rule), 2 runs (96 to 101 atoms): 1,397 to 1,706 s each on 16 vCPUs (AMD EPYC, Intel Xeon)."]}